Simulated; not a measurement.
{"formula": "La2CuInSe5", "space_group": "Pnma", "property": "effective masses", "method": {"name": "r²SCAN without spin–orbit coupling or phonons, as the bare bands' conductivity masses, averaged over each edge's carriers at 300 K", "program": "The DFT code and BoltzTraP2 26.3.1", "known_error": "In our tests against HSE06 with spin–orbit coupling, r²SCAN's mean masses were 8% off for the electrons of 12 semiconductors and 13% off for the holes of nine, which were mostly too light."}, "notes": ["A carrier's mass is the harmonic mean over directions.", "The distance to the next band is the least at one k-point, among the states within 0.1 eV of the edge.", "Spin–orbit coupling on its heavy atoms can change the masses markedly.", "The remaining notes are on the crystal's structure and ground state.", "r²SCAN puts Cu's and Ag's filled d levels too high, so such a compound's gap is typically 0.6 to 1.1 eV too narrow, and can close."], "structure": {"cell": {"a": 12.188, "b": 4.121, "c": 17.594}, "sites": [["La", "4c", 0.0204, 0.25, 0.178], ["La", "4c", 0.3629, 0.25, 0.0933], ["Cu", "4c", 0.4244, 0.25, 0.498], ["In", "4c", 0.3083, 0.25, 0.8616], ["Se", "4c", 0.0148, 0.25, 0.6944], ["Se", "4c", 0.1022, 0.25, 0.9249], ["Se", "4c", 0.1098, 0.25, 0.4625], ["Se", "4c", 0.2585, 0.25, 0.2723], ["Se", "4c", 0.319, 0.25, 0.6133]], "relaxed_in": "r²SCAN", "starting_structure": "a measured one from the Crystallography Open Database"}, "values": {"electron_mass_mₑ": 0.37, "electron_masses_by_direction_mₑ": {"along b": 0.27, "along a": 0.29, "along c": 1.1}, "electron_density_of_states_mass_mₑ": 0.39, "effective_density_of_conduction_states_at_300_K_per_cm3": 6.2e+18, "conduction_bottom_at": "Γ", "distance_to_the_next_conduction_band_eV": 0.0, "hole_mass_mₑ": 2.1, "hole_masses_by_direction_mₑ": {"along b": 1.0, "along c": 3.5, "along a": 6.8}, "hole_density_of_states_mass_mₑ": 2.1, "effective_density_of_valence_states_at_300_K_per_cm3": 7.7e+19, "valence_top_at": "Γ", "distance_to_the_next_valence_band_eV": 0.0}, "ground_state": {"method": "r²SCAN", "program": "dft", "energy_above_hull_meV_per_atom": 0, "magnetic_order": "none"}, "run_times": {"this_property": ["r²SCAN single point with band energies, 6 runs (36 atoms, 24 k-points): from 38 s (bands at 18 k-points) to 4.2 min (bands at 320 k-points) on 16 vCPUs (AMD EPYC), summing to 15 min.", "BoltzTraP2, band interpolation and Boltzmann transport (36 atoms, 10 bands, 339 irreducible k-points): 5 s on 4 vCPUs (Intel Xeon).", "Together these used 4.0 vCPU-hours."]}}